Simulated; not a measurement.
{"material": "amorphous Si₈₅Mg₁₅ oxynitride with 9% N", "family": "silicate glasses and oxynitrides", "design": {"base": "Si", "second": "Mg", "second_percent": 15, "third": null, "third_percent": 0, "fourth": null, "fourth_percent": 0, "nitrogen": 9}, "nominal_atomic_percent": {"Mg": 5.41, "N": 5.75, "O": 58.15, "Si": 30.68}, "method": "One cell of this glass, which learned potentials quenched from the melt and DFT then relaxed. One cell's values scatter about the glass's. Springs kept the hot anions from pairing. So fast a quench leaves more disorder than a real glass has, and the composition may really crystallise or unmix. VASP then calculated the cells in r²SCAN+rVV10 at one k-point, without spin. A cell counts as relaxed if no force is over 0.15 eV/Å. A learned potential proposes how the ions follow a strain or a field, and directions in which it slides are pinned. That can leave one cell's modulus a fifth too high. The moduli are Voigt's averages, an upper bound. Neighbours are counted within 1.32 times the cation's usual distance to its three nearest anions, and their means are over the cations. The mean bond length averages each kind of bond's median. The formation energy is from the elements' crystals and molecules, whose runs had their own cutoff and k-meshes, with no correction. The electrons' responses are plain r²SCAN's. The spectrum is of independent electrons on a finer mesh, with the empty bands raised by HSE06's shift. Tauc's line is fitted where α is 30,000 to 200,000 per cm, and no gap is given where it ends well below the cells' lowest transitions. The index is at 633 nm, from ε∞ in a finite field, with that spectrum's dispersion.", "check_against_measurements": {"summary": "Against measurements on dense films and bulk glasses of oxides and oxynitrides, this method's mean error, and its root-mean-square error in a change, were: density 1% low and 5% (45 cases); Young's modulus 18% low and 21% (29 cases); index 1% high and 3% (34 cases); dielectric constant κ 3% low and 37% (76 cases); Tauc gap 13% low and 23% (31 cases, and 1 with no value). Over amorphous materials of all sorts, they were 1% high and 2% for 50 bond lengths, and 1% high and 13% for 53 coordination numbers. No formation energy or thermal conductivity was compared.", "properties": {"density": {"bar": "met", "least_change_taken_as_resolved": "12%"}, "Young's modulus": {"bar": "missed, with an error in a change of 21% (23% among films), against a bar of 11% and 64% for predicting no change", "least_change_taken_as_resolved": "26%"}, "refractive index": {"bar": "missed, with an error in a change of 4.1% among films, against a bar of 3.5% and 19% for predicting no change", "least_change_taken_as_resolved": "7%"}, "dielectric constant κ": {"bar": "missed, with an error in a change of 37% (45% among films), against a bar of 15% and 90% for predicting no change", "least_change_taken_as_resolved": "57%"}, "Tauc gap": {"bar": "missed, with an error in a change of 23%, against a bar of 9% and 39% for predicting no change", "least_change_taken_as_resolved": "26%"}, "mean bond length": {"bar": "missed, with an error in a change of 2.7% among films, against a bar of 2% and 22% for predicting no change", "least_change_taken_as_resolved": "4%"}, "mean coordination number": {"bar": "missed, with an error in a change of 13% (15% among films), against a bar of 10% and 69% for predicting no change", "least_change_taken_as_resolved": "17%"}}}, "atoms_in_the_cell": {"Mg": 5, "N": 6, "O": 58, "Si": 31}, "density_g_per_cm3": 2.515, "youngs_modulus_gpa": 92.032, "mean_coordination": 4.056, "mean_bond_length_angstrom": 1.693, "formation_energy_ev_per_atom": -2.739, "static_dielectric_constant": 5.343, "refractive_index": 1.564, "tauc_gap_ev": 6.313, "bulk_modulus_gpa": 62.502, "shear_modulus_gpa": 36.678, "electronic_dielectric_constant": 2.415, "hse06_gap_between_levels_at_gamma_ev": 5.498, "failures": [], "structure_from_the_learned_potential": {"cubic_cell_side_angstrom": 10.999, "positions_angstrom": {"Mg": [[4.582, 10.808, 10.295], [8.411, 6.026, 7.257], [9.249, 6.845, 4.679], [3.18, 5.894, 4.232], [0.09, 4.316, 2.969]], "N": [[9.882, 2.557, 3.158], [1.153, 4.225, 1.127], [5.767, 7.882, 7.178], [7.671, 1.569, 1.348], [10.493, 0.583, 5.176], [10.433, 6.317, 6.248]], "O": [[4.805, 6.244, 5.125], [6.988, 5.7, 9.621], [1.597, 0.276, 3.052], [8.607, 7.929, 3.04], [2.876, 0.204, 9.527], [10.023, 2.669, 0.459], [1.065, 4.018, 6.944], [9.51, 2.932, 5.962], [5.52, 6.957, 0.463], [1.116, 9.729, 10.917], [7.487, 10.04, 7.733], [7.025, 5.882, 2.832], [5.578, 3.792, 8.465], [9.727, 5.775, 3.001], [1.404, 9.699, 4.976], [3.38, 7.48, 8.616], [6.109, 0.005, 0.467], [5.079, 2.093, 5.027], [5.091, 9.524, 8.819], [3.464, 5.281, 10.809], [6.473, 10.638, 3.109], [0.655, 3.225, 9.516], [7.349, 3.085, 10.271], [4.804, 1.382, 7.556], [8.205, 4.084, 1.6], [9.063, 7.516, 8.203], [6.262, 3.335, 3.284], [1.754, 5.461, 8.927], [7.073, 8.281, 9.786], [1.302, 5.07, 4.449], [3.01, 0.657, 5.797], [3.368, 5.894, 2.093], [3.993, 9.957, 3.454], [9.703, 0.382, 7.875], [0.777, 7.832, 8.174], [5.235, 1.753, 10.043], [1.078, 10.728, 7.288], [7.806, 0.64, 9.76], [3.096, 3.114, 8.589], [7.536, 6.63, 5.633], [8.18, 4.202, 7.994], [10.161, 9.13, 6.459], [8.382, 9.95, 1.428], [1.275, 1.461, 0.32], [7.009, 3.683, 5.793], [6.001, 8.425, 4.447], [5.428, 10.648, 5.582], [10.337, 9.876, 3.233], [7.571, 1.719, 7.427], [3.293, 9.221, 6.73], [8.206, 6.784, 0.69], [2.147, 6.343, 6.503], [5.557, 4.471, 1.163], [10.465, 8.268, 1.238], [3.203, 10.805, 1.028], [1.516, 6.971, 0.432], [1.97, 8.806, 2.209], [7.808, 1.554, 4.597]], "Si": [[4.571, 5.713, 0.904], [8.459, 6.437, 2.259], [6.974, 4.158, 9.18], [7.17, 10.988, 1.703], [8.143, 0.431, 8.23], [2.226, 10.318, 6.245], [5.478, 9.894, 4.14], [6.554, 2.61, 4.661], [6.856, 1.552, 10.746], [9.45, 9.057, 2.199], [8.134, 3.08, 6.785], [6.762, 4.396, 2.232], [10.563, 10.706, 6.7], [1.039, 8.442, 0.906], [0.586, 2.937, 0.13], [4.593, 2.508, 8.701], [2.009, 0.114, 10.83], [8.991, 2.614, 1.703], [0.452, 10.68, 4.056], [2.737, 10.23, 2.486], [10.375, 7.726, 7.326], [4.574, 0.952, 6.031], [6.964, 6.946, 10.664], [2.02, 6.802, 8.085], [1.665, 3.897, 8.465], [0.867, 5.38, 5.999], [2.149, 5.509, 0.792], [4.28, 8.514, 7.775], [6.604, 8.859, 8.347], [6.007, 7.195, 5.553], [9.463, 1.896, 4.634]]}}, "structure_relaxed_by_dft": {"cubic_cell_side_angstrom": 10.978, "positions_angstrom": {"Mg": [[4.58, 10.778, 10.271], [8.406, 6.004, 7.235], [9.243, 6.851, 4.679], [3.18, 5.864, 4.203], [0.104, 4.322, 2.963]], "N": [[9.876, 2.566, 3.152], [1.147, 4.213, 1.104], [5.759, 7.843, 7.168], [7.65, 1.567, 1.357], [10.486, 0.596, 5.177], [10.412, 6.314, 6.258]], "O": [[4.79, 6.19, 5.128], [6.962, 5.695, 9.623], [1.609, 0.282, 3.049], [8.598, 7.928, 3.045], [2.882, 0.195, 9.485], [9.996, 2.653, 0.449], [1.072, 4.012, 6.912], [9.495, 2.947, 5.953], [5.506, 6.969, 0.479], [1.115, 9.709, 10.878], [7.481, 10.018, 7.7], [7.007, 5.88, 2.834], [5.565, 3.795, 8.45], [9.713, 5.768, 3.012], [1.397, 9.67, 4.964], [3.359, 7.48, 8.635], [6.084, 0.006, 0.478], [5.072, 2.072, 5.006], [5.095, 9.508, 8.797], [3.467, 5.272, 10.765], [6.485, 10.592, 3.116], [0.637, 3.201, 9.48], [7.329, 3.081, 10.264], [4.805, 1.382, 7.542], [8.197, 4.085, 1.598], [9.0, 7.521, 8.174], [6.249, 3.339, 3.278], [1.724, 5.444, 8.922], [7.065, 8.285, 9.78], [1.301, 5.09, 4.437], [3.009, 0.643, 5.783], [3.353, 5.88, 2.079], [3.995, 9.936, 3.445], [9.692, 0.39, 7.876], [0.748, 7.823, 8.194], [5.213, 1.753, 10.032], [1.086, 10.699, 7.287], [7.774, 0.631, 9.745], [3.084, 3.109, 8.572], [7.53, 6.597, 5.615], [8.164, 4.196, 7.989], [10.138, 9.123, 6.449], [8.364, 9.924, 1.398], [1.277, 1.454, 0.312], [6.987, 3.678, 5.788], [5.977, 8.376, 4.435], [5.43, 10.609, 5.583], [10.317, 9.895, 3.206], [7.554, 1.712, 7.411], [3.291, 9.178, 6.711], [8.194, 6.783, 0.698], [2.136, 6.356, 6.514], [5.551, 4.469, 1.146], [10.451, 8.247, 1.24], [3.201, 10.78, 1.01], [1.522, 6.96, 0.401], [1.97, 8.788, 2.195], [7.804, 1.554, 4.589]], "Si": [[4.56, 5.711, 0.895], [8.446, 6.432, 2.265], [6.959, 4.156, 9.174], [7.155, 10.964, 1.705], [8.126, 0.425, 8.219], [2.227, 10.281, 6.236], [5.476, 9.855, 4.139], [6.543, 2.606, 4.649], [6.832, 1.548, 10.738], [9.434, 9.052, 2.188], [8.116, 3.074, 6.778], [6.751, 4.395, 2.223], [10.55, 10.694, 6.698], [1.041, 8.424, 0.888], [0.578, 2.923, 0.118], [4.581, 2.507, 8.686], [2.01, 0.114, 10.788], [8.977, 2.61, 1.702], [0.456, 10.673, 4.051], [2.743, 10.211, 2.474], [10.337, 7.726, 7.326], [4.574, 0.936, 6.021], [6.952, 6.951, 10.653], [2.0, 6.8, 8.099], [1.652, 3.883, 8.44], [0.869, 5.391, 5.992], [2.143, 5.493, 0.763], [4.277, 8.485, 7.771], [6.612, 8.827, 8.319], [5.994, 7.148, 5.544], [9.458, 1.905, 4.629]]}}, "run_times": ["melt and quench on the learned potential PET-MAD-S 1.6 (with VASP's single points, to correct its pressure), 6 runs (100 to 103 atoms): 6,845 to 7,986 s each on 4 vCPUs (AMD EPYC).", "r²SCAN+rVV10 relaxation in VASP, 6 runs (100 to 103 atoms): 345 to 560 s each on 16 vCPUs (AMD EPYC, Intel Xeon).", "r²SCAN response to a field in VASP, 4 runs (100 to 102 atoms): 684 to 1,653 s each on 16 vCPUs (AMD EPYC, Intel Xeon).", "r²SCAN response to a field in VASP (again, by damped steps, as the Born charges had missed their sum rule), 2 runs (100 to 102 atoms): 1,769 to 2,716 s each on 16 vCPUs (AMD EPYC).", "r²SCAN+rVV10 force constants in VASP, 4 runs (100 to 102 atoms): 517 to 997 s each on 16 vCPUs (AMD EPYC, Intel Xeon).", "r²SCAN+rVV10 elastic constants in VASP, 6 runs (100 to 103 atoms): 664 to 1,055 s each on 16 vCPUs (AMD EPYC, Intel Xeon).", "HSE06 levels in VASP, 4 runs (100 to 102 atoms): 113 to 220 s each on 16 vCPUs (AMD EPYC).", "r²SCAN optical spectrum in VASP, 4 runs (100 to 102 atoms): 343 to 937 s each on 16 vCPUs (Intel Xeon)."]}